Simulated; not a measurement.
{"formula": "SrLaMgTaO6", "space_group": "Pc", "property": "surface energy and band edges", "of": {"face": "(0 1 0)", "termination": "2 O, with SrMgTaO at 1.13 Å beneath it as cut"}, "method": {"name": "r²SCAN on a slab, with HSE06 for the band edges that are marked so", "program": "dft", "known_error": "In our tests on ten faces, ionisation energies were on average 0.4 eV off in HSE06 and 0.8 in r²SCAN, and up to 1.1 and 1.7 too low (MgO), and seven faces' affinities 0.3 and 0.4 eV off on average, and up to 0.9 and 1.2; the surface energy is untested."}, "notes": ["Those differ slightly, which adds to the error of any difference between the runs, and can by itself fail a check.", "The band edges are the crystal's own, and leave out the face's states in the gap.", "The cut breaks 13.4 Sr–O (2.65 to 2.76 Å), 4.5 La–O (3.17 Å), 4.5 Mg–O (2.08 Å) and 4.5 Ta–O (1.99 Å) bonds per nm², for the two new faces together.", "The slab is bare and stoichiometric. A learned potential (PET-OMat) chose its cut and starting positions, from which r²SCAN relaxed it, with its middle held. A reconstruction may have been missed.", "The values leave out spin–orbit coupling.", "The remaining notes are on the crystal's structure and ground state.", "In a wide-gap oxide of Ti, V, Nb, Ta, Mo or W, the gap in r²SCAN is typically 0 to 15% below the measured edge of absorption, by our tests."], "values": {"surface_energy_J_per_m2": 1.38, "ionisation_energy_eV": 6.69, "electron_affinity_eV": 2.05, "ionisation_energy_hse06_eV": 7.42, "electron_affinity_hse06_eV": 1.6, "gap_at_face_eV": 3.97, "filled_surface_states_above_valence_top_eV": 0.67, "tensile_surface_stress_averaged_over_directions_N_per_m": 0.8, "outer_atoms_move_out_from_slab_middle_A": {"O": -0.23}}, "structure": {"cell": {"a": 5.629, "b": 5.666, "c": 9.751, "beta": 125.24}, "sites": [["Sr", "2a", 0, 0.2248, 0], ["La", "2a", 0.4856, 0.2854, 0.4982], ["Mg", "2a", 0.2448, 0.248, 0.7501], ["Ta", "2a", 0.7448, 0.247, 0.2497], ["O", "2a", 0.0004, 0.4804, 0.7882], ["O", "2a", 0.068, 0.0427, 0.2914], ["O", "2a", 0.4407, 0.4652, 0.2169], ["O", "2a", 0.5013, 0.0345, 0.7092], ["O", "2a", 0.5651, 0.2691, 0.0067], ["O", "2a", 0.9074, 0.2355, 0.4943]], "relaxed_in": "r²SCAN", "starting_structure": "a calculated one from the Materials Project", "slab": {"atoms": 60, "thickness_A": 17.0, "surface_cell": {"a": 5.63, "b": 7.96, "gamma": 90.0}}}, "ground_state": {"method": "r²SCAN", "program": "dft", "energy_above_hull_meV_per_atom": 0, "magnetic_order": "none"}, "notes_on_the_results": {"notes": ["Another cut of this face gives 1.44 J/m²."]}, "run_times": {"this_property": ["The learned potential PET-OMat, first guess at the structure, which DFT may not use (20 atoms): 13 s on 4 vCPUs (Intel Xeon).", "The learned potential PET-OMat, screening and relaxations of candidate slabs, 4 runs (at most 128 atoms): from 1.8 min (1 face) to 13 min (14 faces) on 16 vCPUs (AMD EPYC), summing to 24 min.", "r²SCAN relaxation in a fixed cell, 2 runs (40 atoms, 9 k-points, cell with vacuum, 7 steps): 84 s to 1.7 min each on 4 vCPUs.", "r²SCAN single point, 5 runs: from 17 s (20 atoms, 60 k-points) to 96 s (40 atoms, 12 k-points, cell with vacuum) on 4 vCPUs (Intel Xeon), summing to 3.8 min.", "r²SCAN relaxation in a fixed cell, 4 runs (9 k-points, cell with vacuum): from 32 s (60 atoms, 6 steps) to 54 s (60 atoms, 8 steps) on 16 vCPUs (AMD EPYC), summing to 2.6 min.", "r²SCAN single point, 13 runs: from 12 s (40 atoms, 6 k-points, cell with vacuum) to 6.3 min (100 atoms, 60 k-points, cell with vacuum) on 16 vCPUs, summing to 17 min.", "r²SCAN single point, 3 runs: from 22 s (20 atoms, 4×4×4 k-mesh) to 32 s (40 atoms, 6 k-points, cell with vacuum) on 4 vCPUs (AMD EPYC), summing to 85 s.", "r²SCAN single point with band energies, 3 runs (60 atoms, 12 k-points, bands at 29 k-points, cell with vacuum): 69 to 83 s each on 16 vCPUs (AMD EPYC), summing to 3.9 min.", "r²SCAN single point with band energies, 2 runs (20 atoms, bands at 1 k-point): 12 s (24 k-points) and 15 s (36 k-points) on 4 vCPUs (AMD EPYC).", "HSE06 single point with band energies (20 atoms, 24 k-points, bands at 2 k-points): 25 s on 16 vCPUs (AMD EPYC).", "HSE06 single point, 3 runs (40 atoms, 6 k-points, cell with vacuum): 34 to 69 s each on 16 vCPUs (AMD EPYC), summing to 2.9 min.", "r²SCAN single point, 2 runs (60 atoms, cell with vacuum): 2.2 min (16 k-points) and 11 min (100 k-points) on 16 vCPUs (AMD EPYC).", "Together these used 18 vCPU-hours.", "These runs were for 6 cuts of its faces together."]}}